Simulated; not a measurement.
{"formula": "BaMnSbF", "space_group": "P4/nmm", "property": "surface energy and band edges", "of": {"face": "(1 0 2)", "termination": "MnF, with Sb at 0.55 Å beneath it as cut"}, "method": {"name": "r²SCAN+rVV10 on a slab, with HSE06 for the band edges that are marked so", "program": "dft", "known_error": "Magnets with a gap are untested, and on ten faces of other crystals ionisation energies were on average 0.8 eV too low in r²SCAN and 0.4 eV off in HSE06, and up to 1.7 and 1.1 too low."}, "notes": ["The slab was started in the crystal's magnetic order, and no other was tried at the face.", "The band edges are the crystal's own, and leave out the face's states in the gap.", "The moments are sizes, for each element's outermost atoms, however deep those lie. Each is within a sphere whose radius is about 0.4 of its atom's shortest bond, so a change in that bond at the face changes the value by that alone.", "The cut breaks 6.8 Ba–Sb (3.64 Å), 3.4 Ba–F (2.65 Å) and 3.4 Mn–Sb (2.75 Å) bonds per nm², besides 3.4 Mn–Mn (3.15 Å) contacts, for the two new faces together.", "The slab's atoms weren't shaken in DFT, so any distortion that orders the orbitals at the face may have been missed. In our tests with a U on six faces whose ions have a choice of orbitals, shaking lowered two surface energies, by 12 and 23%.", "The slab is bare and stoichiometric. A learned potential (PET-OMat) chose its cut and starting positions, from which r²SCAN+rVV10 relaxed it, with its middle held. A reconstruction may have been missed.", "The remaining notes are on the crystal's structure and ground state.", "Without a U, the gap in r²SCAN+rVV10 of a compound with moments on an open d shell can be several times too narrow.", "With spin–orbit coupling a gap in r²SCAN+rVV10 is usually too narrow, so it needn't be nearer the real one than the gap without.", "r²SCAN+rVV10 can choose the wrong magnetic order, or give one to a crystal that really has none."], "structure": {"origin_choice": 2, "cell": {"a": 4.459, "c": 9.727}, "sites": [["Ba", "2c", 0.25, 0.25, 0.3535], ["Mn", "2a", 0.75, 0.25, 0], ["Sb", "2c", 0.25, 0.25, 0.8338], ["F", "2b", 0.75, 0.25, 0.5]], "relaxed_in": "r²SCAN+rVV10", "starting_structure": "a calculated one from the Materials Project", "slab": {"atoms": 48, "thickness_A": 19.7, "surface_cell": {"a": 4.46, "b": 13.2, "gamma": 90.0}}}, "values": {"surface_energy_J_per_m2": 0.65, "ionisation_energy_eV": 3.67, "electron_affinity_eV": 2.59, "ionisation_energy_hse06_eV": 3.9, "electron_affinity_hse06_eV": 2.36, "gap_at_face_eV": 0.91, "filled_surface_states_above_valence_top_eV": 0.17, "tensile_surface_stress_averaged_over_directions_N_per_m": 0.3, "outer_atoms_move_out_from_slab_middle_A": {"F": -0.1, "Mn": -0.33}, "moment_within_spheres_of_topmost_atoms_μB": {"Mn": 4.22}, "their_moment_within_spheres_in_the_crystal_μB": {"Mn": 4.17}}, "ground_state": {"method": "r²SCAN+rVV10", "program": "dft", "energy_above_hull_meV_per_atom": 0, "magnetic_order": "antiferromagnetic"}, "notes_on_the_results": {"notes": ["The values leave out spin–orbit coupling, which takes the crystal's gap from 1.08 to 0.98 eV, and can move both band edges."]}, "run_times": {"this_property": ["The learned potential PET-OMat, first guess at the structure, which DFT may not use (8 atoms): 10 s on 4 vCPUs (AMD EPYC).", "The learned potential PET-OMat, screening and relaxations of candidate slabs, 4 runs (at most 96 atoms): from 35 s (1 face) to 3.5 min (12 faces) on 16 vCPUs, summing to 5.3 min.", "r²SCAN+rVV10 single point, 18 runs (spin-polarised): from 18 s (24 atoms, 6 k-points, cell with vacuum) to 6.9 min (24 atoms, 169 k-points, cell with vacuum) on 16 vCPUs (AMD EPYC), summing to 25 min.", "r²SCAN+rVV10 single point, 7 runs (8 atoms, spin-polarised): from 12 s (75 k-points) to 34 s (189 k-points) on 4 vCPUs (AMD EPYC), summing to 2.7 min.", "r²SCAN+rVV10 relaxation in a fixed cell, 8 runs (spin-polarised, cell with vacuum): from 44 s (24 atoms, 8 k-points, 6 steps) to 96 s (48 atoms, 8 k-points, 4 steps) on 16 vCPUs (AMD EPYC), summing to 9.4 min.", "r²SCAN+rVV10 single point with band energies, 4 runs (bands at 21 k-points, spin-polarised, cell with vacuum): from 2.1 min (40 atoms, 10 k-points) to 4.1 min (48 atoms, 21 k-points) on 16 vCPUs (AMD EPYC), summing to 11 min.", "r²SCAN+rVV10 single point with band energies (8 atoms, 75 k-points, bands at 1 k-point, spin-polarised): 11 s on 4 vCPUs (AMD EPYC).", "HSE06 single point with band energies (8 atoms, 75 k-points, bands at 1 k-point, spin-polarised): 32 s on 16 vCPUs (AMD EPYC).", "PBEsol+U single point (8 atoms, 16 k-points, spin-polarised): 7 s on 4 vCPUs (AMD EPYC).", "HSE06 single point, 5 runs (spin-polarised): from 28 s (8 atoms, 75 k-points) to 5.0 min (32 atoms, 8 k-points, cell with vacuum) on 16 vCPUs (AMD EPYC), summing to 13 min.", "Together these used 17 vCPU-hours.", "These runs were for 6 cuts of its faces together."]}}